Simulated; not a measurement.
{"formula": "Fe7C3", "space_group": "Pnma", "property": "relaxed structure and ground state", "method": {"name": "r²SCAN", "program": "VASP 6.6.1", "in_general": "The crystal is relaxed with density functional theory in VASP, a plane-wave PAW code, using r²SCAN, a meta-GGA functional, with spin. DFT starts from a learned potential's guess (PET-MAD or PET-OMat) where that lies near the starting structure, and from the starting structure too where the guess goes far. A few collinear magnetic orders are tried wherever a moment survives, and the relaxation keeps the starting symmetry unless such an order lowers it. All this is at 0 K, for perfectly ordered crystals, without zero-point energy, spin–orbit coupling, a Hubbard U or long-range dispersion forces. VASP gives the energies, forces and stresses, and our own optimiser moves the atoms and the cell, with the stress corrected for the finite cutoff.", "caveats": ["In our tests r²SCAN made most magnetic metals' net moments too large, a few by over half. A weak moment can be several times too large, and even a large one may not be real.", "r²SCAN puts the magnetic metals Cr, Fe and Co too low in energy beside many of their compounds, so one that has been made can seem unstable, most of all where that element is among its competing phases. In our tests, the formation energies of CoSb, Co₂P, Zr₂Co, HfCo₂, FeGe, FeSi and Cr₃Si lay about 0.1 to 0.2 eV per atom above measured ones, but those of Pt's alloys with Cr or Fe (CrPt₃, FePt, FePt₃ and Fe₃Pt) lay about as far below."]}, "notes": ["r²SCAN puts the magnetic metals Cr, Fe and Co too low in energy beside many of their compounds, so one that has been made can seem unstable, most of all where that element is among its competing phases. In our tests, the formation energies of CoSb, Co₂P, Zr₂Co, HfCo₂, FeGe, FeSi and Cr₃Si lay about 0.1 to 0.2 eV per atom above measured ones, but those of Pt's alloys with Cr or Fe (CrPt₃, FePt, FePt₃ and Fe₃Pt) lay about as far below.", "In our tests r²SCAN made most magnetic metals' net moments too large, a few by over half. A weak moment can be several times too large, and even a large one may not be real."], "values": {"volume_Å3_per_atom": 9.1, "density_g_per_cm3": 7.79, "formation_energy_eV_per_atom": 0.188, "cohesive_energy_eV_per_atom": 5.36, "band_gap_eV": 0.0, "magnetic_order": "ferromagnetic", "net_spin_moment_μB_per_formula_unit": 14.95, "largest_atomic_spin_moment_μB": 2.44}, "structure": {"cell": {"a": 4.499, "b": 6.854, "c": 11.805}, "sites": [["Fe", "4c", 0.0766, 0.25, 0.1272], ["Fe", "4c", 0.253, 0.25, 0.9163], ["Fe", "4c", 0.2547, 0.25, 0.704], ["Fe", "8d", 0.0722, 0.0659, 0.3109], ["Fe", "8d", 0.2497, 0.5657, 0.0204], ["C", "4c", 0.4718, 0.25, 0.0633], ["C", "8d", 0.0304, 0.0273, 0.8449]], "relaxed_in": "r²SCAN", "starting_structure": "a calculated one from the Materials Project", "before_relaxation": {"space_group": "Pnma", "cell": {"a": 4.517, "b": 6.857, "c": 11.762}, "sites": [["Fe", "4c", 0.077, 0.25, 0.1279], ["Fe", "4c", 0.2754, 0.25, 0.9123], ["Fe", "4c", 0.3022, 0.25, 0.6994], ["Fe", "8d", 0.058, 0.0637, 0.309], ["Fe", "8d", 0.2476, 0.5663, 0.0162], ["C", "4c", 0.4674, 0.25, 0.0613], ["C", "8d", 0.0436, 0.0261, 0.8521]]}}, "notes_on_the_results": {"notes": ["Relaxed Fe₇C₃: space group Pnma, 40 atoms in the primitive cell, 9.10 Å³ per atom, 7.79 g/cm³", "Neighbours: Fe1 and Fe4 have 3 C at 1.93 to 2.00 Å and 11 Fe at 2.51 to 2.70 Å. Fe2 has 3 C (1 at 2.00 and 2 at 2.01 Å) and 12 Fe at 2.49 to 2.70 Å. Fe3 has 4 C (2 at 2.05 and 2 at 2.47 Å, the nearest two 96° apart) and 11 Fe at 2.50 to 2.67 Å. Fe5 has 4 C (2 at 2.04 to 2.05 and 2 at 2.38 to 2.44 Å, the nearest two 147° apart) and 11 Fe at 2.47 to 2.70 Å. C1 and C2 have 8 Fe (6 at 1.93 to 2.05 and 2 at 2.38 to 2.47 Å).", "Formation energy: 0.188 eV per atom, from ferromagnetic bcc Fe (space group Im-3m) and graphite (space group P6_3/mmc).", "Magnetism: ferromagnetic, with a net moment of 14.95 μB per formula unit (μ₀M = 1.914 T). The moments within atomic spheres, whose radii are about 0.4 of each atom's shortest bond and so grow with it, are Fe1 1.88, Fe2 2.26, Fe3 2.44, Fe4 1.92, Fe5 2.37, C1 −0.14, C2 −0.14 μB.", "This is the lowest state found from 41 collinear starts. On the structure relaxed from parallel spins, rougher runs with fewer k-points give the states these energies in meV per Fe, by the share of pairs that are opposed: parallel, 0; none of Fe5–Fe5 at 2.47 Å, all of Fe3–Fe3 at 2.50 Å and all of Fe1–Fe4 at 2.51 Å, +57; none of Fe5–Fe5 at 2.47 Å, none of Fe3–Fe3 at 2.50 Å and all of Fe1–Fe4 at 2.51 Å, +66; all of Fe5–Fe5 at 2.47 Å, all of Fe3–Fe3 at 2.50 Å and none of Fe1–Fe4 at 2.51 Å, +76. With each relaxed and with the full k-points, the best other state lies 45 meV per Fe higher. The list leaves out further states, from +74 up.", "Band gap (r²SCAN): none, so it is a metal. The density of states at the Fermi level, averaged over about 0.1 eV, is 0.46 per eV per atom. Its spin polarisation is 45%, in favour of the minority spin."]}, "run_times": {"this_calculation": ["The learned potential PET-OMat, first guess at the structure, which DFT may not use (40 atoms): 9 s on 4 vCPUs (AMD EPYC).", "VASP, r²SCAN single point (40 atoms, 12 k-points, spin-polarised, light settings): 44 min on 4 vCPUs (AMD EPYC).", "VASP, r²SCAN single point, 44 runs: from 19 min (40 atoms, 72 k-points, light settings) to 2.9 h (80 atoms, 36 k-points, spin-polarised, light settings) on 16 vCPUs, summing to 40 h.", "VASP, r²SCAN single point, 2 runs (spin-polarised): 1.7 h (40 atoms, 120 k-points) and 1.8 h (80 atoms, 40 k-points, light settings) on 32 vCPUs (AMD EPYC).", "The learned potential PET-OMat, finite-difference Hessian to precondition DFT's relaxation, 5 runs (40 atoms): 17 to 22 s each on 4 vCPUs (AMD EPYC), summing to 99 s.", "VASP, r²SCAN relaxation, 5 runs (40 atoms, 60 k-points, spin-polarised): from 1.9 h (5 steps) to 5.8 h (8 steps) on 32 vCPUs, summing to 18 h.", "VASP, r²SCAN single point with band energies (40 atoms, 120 k-points, bands at 90 k-points, spin-polarised): 2.5 h on 32 vCPUs (AMD EPYC).", "Together these used 1415 vCPU-hours."]}}